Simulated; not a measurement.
{"film": "amorphous In–Zn oxide (In:Zn = 1:1)", "defect": "one added O", "series": "Added O atoms in amorphous In–Zn oxide (In:Zn = 1:1), from site to site", "method": "Plane-wave PAW DFT in our DFT code, at the one k-point (¼, ¼, ¼) and at the film's own fixed lattice. r²SCAN found the structures, with the middle of a smooth cutoff at 330 eV in the searches and then at 540 eV. HSE06, DD-PBE0 and HISS are single points at those structures, at 510 eV. DD-PBE0 has 1/ε∞ = 0.248 of exact exchange, by the film's calculated ε∞, and HISS is a double range-separated hybrid. An even number of electrons was relaxed without spin, and then tested for a lower magnetic state in r²SCAN, but in the hybrids only at a peroxide's saddles with a narrow gap. \"HSE06, relaxed\" is no single point, but has each structure converged again in HSE06. At each charge DFT relaxed starting structures about the site. Where a first round of those gave a form of the wanted sort, with an even number of electrons, a learned potential proposed more. The lowest form of that sort was taken, which needn't be the lowest in the cell. Where hops were searched, it then settled, step by step, into any lower minimum that it reaches with its charge kept, either over less than 0.2 eV or, if that minimum is no hop away, by a way no higher than its lowest hop. The film wasn't annealed about it. At −2 the added O is an oxide ion like the rest, and is taken to be the one that is left over when all O are matched to the perfect film's sites by the least movement. At 0 two O are bonded, as a peroxide. The first starts lay within about 3.5 Å of the chosen O, and were followed wherever they relaxed to. The charge −1, which has one hole within 4.2 Å of the added O, was searched from their forms. A single hole counts as trapped if two atoms have at least 0.45 of its spin in r²SCAN, by Hirshfeld's moments. r²SCAN tends to spread a hole, and to distort the film too little about it. It may find none where a hybrid would, and the hybrids' single points may bind one too weakly. That, or a missed form, would make the correlation energy U too low. So a hole was also relaxed in HSE06 directly, with the metals pushed back from one O near the defect, and the spin set there. It began from r²SCAN's lowest minimum, or from the form with no hole, and r²SCAN's starts may include its result. In \"HSE06, relaxed\", levels and comparisons between sites take the lower of the two forms, unless that hole went over 4.2 Å away. Where it's over 0.1 eV the lower, those comparisons leave out the other methods' values that involve this charge, as a film's means always do. They leave out those values in every method where HSE06's hole didn't stay at the defect, and r²SCAN's lies over 0.2 eV above one that spread or went elsewhere. A formation energy has the Fermi level at the same method's conduction edge, counts O from ½O₂ at rest, and has Kumagai and Oba's correction for a charge's images. A level (q/q′) is the Fermi level at which those charges' lowest forms tie. Unless they say otherwise, levels are counted from the same method's conduction edge in the perfect cell, with its atoms at rest, so a positive one is in the band. The valence edge is that cell's highest filled level, and a level under it means that the holes would rather be in the band. Two charges' forms may lie at different places, and what is calculated from both then includes the energy of that move. The edges are from a 2×2×2 mesh through Γ. Electrons that spread over more than a quarter of the atoms are the band's, and give no value. Atoms' charges and spins, lengths and harmonic wavenumbers are r²SCAN's, the last with all but the defect's own atoms held. A free energy adds the ideal gases, those atoms' modes and an O₂'s spin states, less the chosen O's three modes for each O of the film that those atoms include or replace, and no other change in the film's vibrations or edges. To see whether the glass itself had relaxed, each of r²SCAN's forms was undone and relaxed, which can miss a gain. A form one hop away wasn't, and may include one. It's the end of a hop that was recorded, and others may end lower. In, Ga and Zn count as bonded to O, F or N within 2.65, 2.35 and 2.5 Å, and to Cl within 0.35 more. Two anions are bonded within 2.1 Å, or 2.3 with Cl. A metal's count of O leaves out an added O₂. Its bond to O is broken or made if it passes that length by 0.15 Å on both sides. Coordinates are in Å from the middle of the defect's anions, or from the O that has most of a lone hole, as are a form's distances to the chosen site and to other forms. The film's change leaves out any atom that is added or taken out, with its bonds.", "film's_making": "The film is modelled by 7 cubic, periodic and stoichiometric cells of 162 atoms, with no surface and no hydrogen of their own. A learned potential cooled each from a melt, at 10 K/ps from 1,900 to 700 K, at no pressure. 5 more of this film's cells were dropped for beginning to crystallise. r²SCAN relaxed the cells to zero pressure, though a cube keeps a shear stress of about 1 GPa, and aged them: it put a vacancy (neutral, and +2) or a proton at each O, or a hydride beside each metal atom, relaxed, undid that and relaxed again, and kept any form that was over 0.04 eV lower with no O–O or metal–metal bond. A wider search can still find lower ones. A sputtered or ALD film isn't made so, and its structure may differ.", "known_errors": "At 30 sites of ten such defects in three compositions, r²SCAN's search was repeated with up to twice the starts and other random shakes. Of their 55 forms, 51 kept their energy within 0.05 eV. The other four differed by 0.3 to 0.5 eV (20 to 35% of r²SCAN's mean gap), two each way, so a search can miss a lower form. In cells four times as large, relaxed again in r²SCAN at the lower cutoff and with no new search, 55 formation energies moved by 0.13 eV, and 39 levels by 0.12 (root mean squares; both about 9% of that gap). Those of charged added O, of two holes and of two trapped electrons moved by up to 0.5. At the same structures, 16 r²SCAN levels differed in VASP by 0.04 eV, and 47 formation energies by 0.08 (root mean squares; 3 and 6% of that gap). From each method's conduction edge, 27 two-electron levels of added O, and of N, F or Cl in an O's place, lay on average 0.60 eV higher in r²SCAN than in the RPA with G₀W₀'s edge, and 0.42 higher in HSE06 (20 and 14% of G₀W₀'s gap). DD-PBE0's and HISS's differed from the RPA's by 2 and 4% of it (root mean squares).", "lab_check": "No energy or level of this defect in an amorphous film was compared with a measurement, so those and their trends with composition are unchecked. We found no sound measured energy of a peroxide of In, Ga or Zn. In crystals, the enthalpies of making Li₂O₂, SrO₂ and BaO₂ from their metals' oxides and O₂ were compared with measured ones, at 298 K and with r²SCAN's harmonic modes. HSE06's were too high by 0.29 eV for each added O (a root mean square; 49% of their size), which misses our bar of 0.2 eV, DD-PBE0's by 49%, HISS's by 41% and r²SCAN's by 27%. HSE06's changes between metals were off by 17% of the measured changes, within our bar of 50%. HSE06's gap of amorphous InGaZnO₄ is 21% under measured ones, and DD-PBE0's and HISS's are 8 to 9% over.", "cell": {"atoms": "In36 Zn36 O90", "side_Å": 12.78, "film's_density_g/cm³": 6.32}, "site": "cell 6, site 148, an O that was chosen at random, apart from its cell's others", "cell's_gap_eV": {"r²SCAN": 0.87, "HSE06": 1.94, "DD-PBE0": 2.61, "HISS": 2.83, "HSE06, relaxed": 2.01}, "calculated_static_permittivity_in_the_correction": 14.6, "charges": [{"charge": "0", "starting_structures": "48", "it_is": "a peroxide ion", "bonds": ["O–O at 1.484 Å"], "its_anions": [{"atom": "O", "its_metals_(and_how_many_O_each_has)": "Zn at 2.04 Å (4 O), In at 2.21 Å (6 O), Zn at 2.27 Å (5 O)", "Bader_charge_e": -0.69}, {"atom": "O", "its_metals_(and_how_many_O_each_has)": "Zn at 2.07 Å (4 O), In at 2.17 Å (6 O), Zn at 2.28 Å (5 O)", "Bader_charge_e": -0.72}], "from_the_chosen_site_Å": 3.14, "film's_change": {"furthest_move": "Zn by 1.16 Å", "move_over_0.5_Å": "1 Zn and 2 O", "bonds_broken": "2 In–O and 2 Zn–O", "bonds_made": "1 In–O and 3 Zn–O"}, "atoms_within_3.5_Å_xyz": "O 0.21 -0.55 0.46; O -0.21 0.55 -0.46; In 2.30 0.14 0.47; Zn 0.05 2.29 0.63; Zn -0.20 -0.31 2.45; In -2.28 0.20 -1.01; Zn -1.33 -2.21 0.40; Zn 0.64 0.69 -2.56; O -1.12 1.55 2.00; O -1.65 -1.78 -1.52; O -2.74 -0.59 0.96; O 2.41 0.92 -1.50; O 1.79 1.90 1.52; O -1.24 1.31 -2.74; O 1.78 -0.61 2.79; O 2.93 -1.82 0.24; O -0.21 -2.97 1.82", "its_own_atoms'_wavenumbers_cm⁻¹": [870, 453, 419, 383, 322, 262], "formation_energy_eV": {"r²SCAN": 0.48, "HSE06": 0.65, "DD-PBE0": 0.65, "HISS": 0.63, "HSE06, relaxed": 0.63}, "to_add_for_a_free_energy_eV": {"against": "0.2 bar of O₂"}}, {"charge": "−1", "starting_structures": "8", "its_anions": [{"atom": "O", "its_metals_(and_how_many_O_each_has)": "Zn at 1.97 Å (4 O), Zn at 2.04 Å (5 O), In at 2.14 Å (6 O)", "Bader_charge_e": -0.88, "spin": 0.68}], "atoms_with_at_least_0.1_of_the_hole's_spin": [{"atom": "O", "its_metals_(and_how_many_O_each_has)": "Zn at 1.97 Å (4 O), Zn at 2.04 Å (5 O), In at 2.14 Å (6 O)", "Bader_charge_e": -0.88, "spin": 0.68, "is_the_defect's_own_atom": true}, {"atom": "O", "its_metals_(and_how_many_O_each_has)": "Zn at 1.99 Å (5 O), In at 2.09 Å (5 O), In at 2.12 Å (5 O)", "Bader_charge_e": -1.2, "spin": 0.12, "from_the_first_Å": 2.5, "is_the_defect's_own_atom": false}], "from_the_chosen_site_Å": 6.89, "film's_change": {"furthest_move": "Zn by 0.67 Å", "move_over_0.5_Å": "2 Zn", "bonds_broken": "2 Zn–O", "bonds_made": "1 Zn–O"}, "atoms_within_3.5_Å_xyz": "O 0.00 0.00 0.00; Zn 0.65 -0.76 1.70; Zn -1.54 -1.33 0.07; In 1.30 1.65 -0.42; O -2.46 0.42 -0.11; O 1.78 0.04 -1.88; O -0.39 -2.21 -1.55; O -1.13 -1.45 2.15; O 1.75 -2.14 0.84; O -0.27 2.38 -1.65; In -1.87 1.01 -2.03; O 0.38 2.74 1.18; Zn 0.49 -1.05 -2.87; O 3.02 0.90 0.75; In 3.16 -0.98 -0.32; O 1.33 0.44 3.01", "formation_energy_eV": {"r²SCAN": 0.12, "HSE06": 0.37, "DD-PBE0": 0.06, "HISS": -0.12, "HSE06, relaxed": 0.33}, "of_which_the_images'_correction_in_r²SCAN_eV": 0.11, "the_hole_as_it_relaxed_in_HSE06_directly,_with_that_method's_lengths_and_spins": {"its_anions": [{"atom": "O", "its_metals_(and_how_many_O_each_has)": "Zn at 1.99 Å (4 O), Zn at 2.06 Å (5 O), In at 2.14 Å (6 O)", "spin": 0.81}], "atoms_with_at_least_0.1_of_the_hole's_spin": [{"atom": "O", "its_metals_(and_how_many_O_each_has)": "Zn at 1.99 Å (4 O), Zn at 2.06 Å (5 O), In at 2.14 Å (6 O)", "spin": 0.81, "is_the_defect's_own_atom": true}], "from_the_chosen_site_Å": 6.87, "from_the_other_charges'_forms_Å": {"0": 7.1, "−2": 0.1}, "film's_change": {"furthest_move": "Zn by 0.62 Å", "move_over_0.5_Å": "1 Zn", "bonds_broken": "2 Zn–O", "bonds_made": "1 Zn–O"}, "formation_energy_eV": {"HSE06, relaxed": 0.33}}}, {"charge": "−2", "starting_structures": "48", "it_is": "an oxide ion", "its_anions": [{"atom": "O", "its_metals_(and_how_many_O_each_has)": "Zn at 1.89 Å (4 O), Zn at 1.93 Å (5 O), In at 2.03 Å (6 O)", "Bader_charge_e": -1.3}], "from_the_chosen_site_Å": 6.81, "film's_change": {"furthest_move": "Zn by 0.64 Å", "move_over_0.5_Å": "2 Zn", "bonds_broken": "2 Zn–O", "bonds_made": "1 Zn–O"}, "atoms_within_3.5_Å_xyz": "O 0.00 0.00 0.00; Zn 0.57 -0.71 1.65; Zn -1.54 -1.16 0.01; In 1.15 1.61 -0.46; O 1.73 0.09 -2.04; O -2.67 0.49 -0.19; O -0.46 -2.19 -1.66; O -1.21 -1.40 2.17; O 1.67 -2.16 0.82; O -0.37 2.43 -1.71; In -1.97 1.06 -2.05; O 0.35 2.85 1.12; Zn 0.40 -0.99 -2.91; In 2.99 -0.93 -0.37; O 2.95 0.94 0.71; O 1.25 0.50 2.99", "its_own_atoms'_wavenumbers_cm⁻¹": [654, 478, 240], "highest_filled_Kohn–Sham_level,_where_it's_over_the_valence_edge_and_lies_at_the_defect,_from_the_conduction_edge_eV": {"r²SCAN": -0.29, "HSE06": -1.28, "DD-PBE0": -1.96, "HISS": -2.18, "HSE06, relaxed": -1.36}, "formation_energy_eV": {"r²SCAN": -0.24, "HSE06": -0.29, "DD-PBE0": -0.9, "HISS": -1.18, "HSE06, relaxed": -0.37}, "of_which_the_images'_correction_in_r²SCAN_eV": 0.43, "to_add_for_a_free_energy_eV": {"against": "0.2 bar of O₂", "100 °C": 0.39}}], "between_the_charges'_forms_in_r²SCAN_Å": {"0 and −1": 7.1, "0 and −2": 7.0, "−1 and −2": 0.1}, "levels_from_the_conduction_edge_eV": {"(0/−2)": {"r²SCAN": -0.36, "HSE06": -0.47, "DD-PBE0": -0.77, "HISS": -0.9, "HSE06, relaxed": -0.5}, "(0/−1)": {"r²SCAN": -0.36, "HSE06": -0.28, "DD-PBE0": -0.58, "HISS": -0.75, "HSE06, relaxed": -0.3}, "(−1/−2)": {"r²SCAN": -0.36, "HSE06": -0.66, "DD-PBE0": -0.96, "HISS": -1.05, "HSE06, relaxed": -0.7}}, "those_levels_over_the_valence_edge_eV": {"(0/−2)": {"r²SCAN": 0.51, "HSE06": 1.47, "DD-PBE0": 1.84, "HISS": 1.93, "HSE06, relaxed": 1.51}, "(0/−1)": {"r²SCAN": 0.51, "HSE06": 1.66, "DD-PBE0": 2.03, "HISS": 2.08, "HSE06, relaxed": 1.71}, "(−1/−2)": {"r²SCAN": 0.52, "HSE06": 1.28, "DD-PBE0": 1.65, "HISS": 1.78, "HSE06, relaxed": 1.32}}, "correlation_energy_U,_the_second_electron's_level_less_the_first's_eV": {"r²SCAN": 0.01, "HSE06": -0.38, "DD-PBE0": -0.38, "HISS": -0.3, "HSE06, relaxed": -0.4}, "stablest_of_these_charges_at_the_conduction_edge,_before_any_hop": {"r²SCAN": "−2", "HSE06": "−2", "DD-PBE0": "−2", "HISS": "−2", "HSE06, relaxed": "−2"}, "those_methods_agree_on_it": true, "notes": ["At charge −2, in r²SCAN, the highest filled level lies over the conduction edge or within 0.3 eV of it, so in a larger cell the band may take its electrons."], "note_on_the_runs": "A run of rough relaxations has up to four, with the time of all and the steps of the longest.", "run_times": ["rough r²SCAN relaxations of a search, in our DFT code, 38 runs (162 to 163 atoms): 70 to 2,111 s each on 4 vCPUs (AMD EPYC, Intel Xeon).", "relaxations with a learned potential, and not DFT, 2 runs (163 atoms): 6 s each on one shared H100.", "r²SCAN relaxation and single point, in our DFT code, 4 runs (162 to 163 atoms): 141 to 668 s each on 8 vCPUs (AMD EPYC, Intel Xeon).", "single points in HSE06, DD-PBE0, HISS, with the search for lower states, in our DFT code, 3 runs (163 atoms): 42 to 139 s each on one H100.", "HSE06 relaxation and single point, in our DFT code, 4 runs (163 atoms): 31 to 50 s each on one H100.", "r²SCAN force constants by finite differences, in our DFT code, 3 runs (162 to 163 atoms): 177 to 372 s each on 8 vCPUs (AMD EPYC).", "the molecule O₂ in each method, in our DFT code (2 atoms): 44 s on one H200.", "rough r²SCAN relaxations of a search, in our DFT code (162 atoms): 49 s on 8 vCPUs (AMD EPYC).", "single points in HSE06, DD-PBE0, HISS, with the search for lower states, in our DFT code (162 atoms): 38 s on one H200.", "HSE06 relaxation and single point, in our DFT code (162 atoms): 18 s on one H200.", "single points in r²SCAN, HSE06, DD-PBE0, HISS, with the search for lower states, in our DFT code (162 atoms): 113 s on one H200.", "single points in HSE06, with the search for lower states, in our DFT code (162 atoms): 34 s on one H200."]}